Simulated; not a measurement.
{"formula": "Cu3Al", "space_group": "Fm-3m", "property": "surface energy and work function", "of": {"face": "(1 1 1)", "terminations": ["Cu, with Cu at 0.83 Å and Al at 1.67 Å beneath it as cut", "Cu, with Al at 0.83 Å beneath it as cut"]}, "method": {"name": "r²SCAN on a slab", "program": "dft", "known_error": "In our r²SCAN tests, work functions were 0.2 eV too low on average and up to 0.7 (37 faces of 16 crystals), and five elements' mean surface energies within 21% of measurement; compounds' are untested."}, "notes": ["The surface stress is rough: in our test on one face of a metal, it went from 0.8 to 1.9 N/m with the mesh and the thickness.", "The cut breaks 48.4 Cu–Cu (2.50 to 2.89 Å) and 34.5 Cu–Al (2.50 to 2.89 Å) bonds per nm², for the two new faces together.", "The slab's two sides differ, so its energy and stress are their means, and any pair of numbers is in the order of the terminations.", "The slab is bare and stoichiometric. A learned potential (PET-OMat) chose its cut and starting positions, from which r²SCAN relaxed it, with its middle held. A reconstruction may have been missed, and no other thickness was tried.", "The remaining notes are on the crystal's structure and ground state.", "A real form can lie above another if it is made at high pressure or temperature. DFT can also misrank two forms, as r²SCAN puts rutile above anatase, and hcp Co above bcc."], "values": {"mean_surface_energy_J_per_m2": 1.86, "work_function_eV": [4.23, 4.15], "mean_tensile_surface_stress_averaged_over_directions_N_per_m": -0.3, "outer_atoms_move_out_from_slab_middle_A": [{"Cu": -0.24}, {"Cu": -0.22}]}, "structure": {"cell": {"a": 5.781}, "sites": [["Cu", "4a", 0, 0, 0], ["Cu", "8c", 0.25, 0.25, 0.25], ["Al", "4b", 0.5, 0.5, 0.5]], "relaxed_in": "r²SCAN", "starting_structure": "a calculated one from the Materials Project", "slab": {"atoms": 20, "thickness_A": 16.7, "surface_cell": {"a": 4.09, "b": 4.09, "gamma": 120.0}}}, "ground_state": {"method": "r²SCAN", "program": "dft", "energy_above_hull_meV_per_atom": 17, "magnetic_order": "none"}, "notes_on_the_results": {"notes": ["Another cut of this face gives 1.84 J/m².", "The remaining notes are on the crystal's structure and ground state.", "The crystal lies 17 meV per atom above another structure of this formula, one from the Materials Project in space group Pmmn."]}, "run_times": {"this_property": ["The learned potential PET-OMat, first guess at the structure, which DFT may not use (4 atoms): 6 s on 4 vCPUs (Intel Xeon).", "The learned potential PET-OMat, screening and relaxations of candidate slabs, 3 runs (at most 112 atoms): from 27 s (1 face) to 2.1 min (7 faces) on 16 vCPUs, summing to 3.1 min.", "r²SCAN relaxation in a fixed cell, 5 runs (cell with vacuum): from 32 s (20 atoms, 81 k-points, 4 steps) to 2.9 min (40 atoms, 54 k-points, 4 steps) on 16 vCPUs (AMD EPYC), summing to 8.2 min.", "r²SCAN single point, 7 runs: from 26 s (8 atoms, 2,240 k-points) to 80 s (40 atoms, 112 k-points, cell with vacuum) on 16 vCPUs, summing to 5.4 min.", "r²SCAN single point, 3 runs (4 atoms): from 32 s (3,920 k-points) to 62 s (4,480 k-points) on 4 vCPUs (AMD EPYC), summing to 2.1 min.", "Together these used 4.6 vCPU-hours.", "These runs were for 5 cuts of its faces together."]}}